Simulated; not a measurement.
{"film": "amorphous In–Ga–Mg oxide (In:Ga:Mg = 1:1:1)", "defect": "one added H", "series": "Added H atoms in amorphous In–Ga–Mg oxide (In:Ga:Mg = 1:1:1), from site to site", "method": "Plane-wave PAW DFT in our DFT code, at the one k-point (¼, ¼, ¼) and at the film's own fixed lattice. r²SCAN found the structures, with the middle of a smooth cutoff at 330 eV in the searches and then at 540 eV. HSE06, DD-PBE0 and HISS are single points at those structures, at 510 eV. DD-PBE0 has 1/ε∞ = 0.3 of exact exchange, by the film's calculated ε∞, and HISS is a double range-separated hybrid. An even number of electrons was relaxed without spin, and then tested for a lower magnetic state in r²SCAN, but in the hybrids only at saddles with a narrow gap. \"HSE06, relaxed\" is no single point, but has each structure converged again in HSE06. At each charge DFT relaxed starting structures about the site, and for a full shell that stayed there a learned potential proposed more. The lowest form at the site was taken, which needn't be the lowest in the cell. Where hops were searched, it then settled, step by step, into any lower minimum that it reaches with its electrons kept, either over less than 0.2 eV or, if that minimum is no hop away, by a way no higher than its lowest hop. Values are for the settled form unless they say otherwise. H was searched throughout one sphere, of radius 3.5 Å about an O, so its forms lie at different places. At +1 it's a hydroxyl. At −1 it was searched as H⁻ on metal, and separately as a hydroxyl beside two electrons that metals trap within 4.2 Å of the H, and a level takes the lower of those in each method unless it says otherwise. That second search mostly began by drawing two metals together as the O between them made way, or by making room for a lone pair on any Sn, Sb or Ge. It had no learned potential, hops or settling, so how fast its form arises is unknown, and charge 0 wasn't started from it. A formation energy has the Fermi level at the conduction edge, counts O from ½O₂ and H from ½H₂ at rest, and has Kumagai and Oba's correction for a charge's images. A level (q/q′) is the Fermi level at which those charges tie. Levels are counted from the same method's conduction edge in the perfect cell, with its atoms at rest, so a negative one is in the gap and a positive one in the band. That edge is at Γ, from a 2×2×2 mesh. Electrons that spread over more than a quarter of the atoms are the band's, and give no value. Atoms' shares and charges, lengths and harmonic wavenumbers are r²SCAN's. A free energy adds the ideal gas and three modes for each atom that comes or goes, and no other change in the film's vibrations or edges. To see whether the glass itself had relaxed, each full shell's form was undone, with any missing O put back in the best of up to 25 holes. A form one hop away wasn't, and may include such a gain. It's the end of one of the lowest few hops, and others may end lower. A metal counts as bonded to O and to H within 2.65 and 2.45 Å for In, 2.35 and 2.2 Å for Ga and 2.65 and 2.45 Å for Mg. A bond to O is broken or made if it passes that by 0.15 Å on both sides. Coordinates are in Å from the O, the vacant site, the H or the middle of two H.", "film's_making": "The film is modelled by 6 cubic and periodic cells of 154 atoms, with no surface and no hydrogen of their own. They're fully oxidised (In at +3, Ga at +3, Mg at +2), so no cation dopes them, and they have no carriers. A learned potential cooled each from a melt, at 30 K/ps from 1,900 to 700 K, at no pressure. Its cations began mixed at random, and cells so small can't show whether they would separate. r²SCAN relaxed the cells to zero pressure, though a cube keeps a shear stress, mostly of 1 to 2 GPa, and aged them: it put a vacancy (neutral, and +2) or a proton at each O, or a hydride beside each metal atom, relaxed, undid that and relaxed again, and kept forms that were over 0.04 eV lower with no O–O or metal–metal bond. A wider search can still find lower ones. A sputtered or ALD film isn't made so, and its structure may differ.", "known_errors": "A random sample of defects was repeated, across some tens of amorphous oxides of In or Sn with various other cations. At the same structures, 34 r²SCAN levels differed in VASP by 0.03 eV, and 70 formation energies by 0.05 (root mean squares; 2 and 4% of the gap). From each method's conduction edge, 136 levels lay on average 0.53 eV higher in r²SCAN than in the RPA with G₀W₀'s edge, and 0.38 higher in HSE06 (20 and 14% of G₀W₀'s gap). DD-PBE0's and HISS's differed from the RPA's by 2 and 4% of it (root mean squares), though their gaps are 19 and 23% wider. None of those was a one-electron level, or that of a hydroxyl's own search. At 16 sites in ten oxides with other cations than In, Ga and Zn, about 50% more starts were added to r²SCAN's search for a hydroxyl at −1. Fourteen kept their energy within 0.05 eV. One came out 0.09 eV higher, and one 0.74 lower, which lowers its level by about a third of r²SCAN's gap. The following tests are of the same methods in amorphous In–Ga–Zn oxides. At 34 sites r²SCAN's search was repeated with twice the effort and another seed. Of their 60 forms, 49 kept their energy within 0.05 eV. Seven came out lower, by up to 0.4 eV (about 30% of r²SCAN's gap), and four higher, by up to 0.75. Forms in five compositions were relaxed again in cells eight times as large, in r²SCAN at the lower cutoff and with no new search. Some bare vacancies then gave their electrons to the band, and fell by 0.4 to 1.5 eV (30% of r²SCAN's gap or more), so the small cell can hold forms that a film wouldn't. They were all three neutral ones whose filled level lay within 0.3 eV of the conduction edge, three of 13 from there to 0.7, and seven of nine at +1 within 0.6, but none of 13 deeper forms. With electrons kept at the defect, 39 levels moved by 0.05 eV (root mean square; 4% of that gap), and 81 formation energies by 0.06, but 20 others, in which more than five atoms move over 0.5 Å, by 0.18 (15%). Those tests were made before the hydroxyl was searched at −1. With about twice the starts its energy stayed within 0.05 eV at 17 of 24 sites, fell at six, by up to 0.3 eV (about 25% of r²SCAN's gap), and rose at one, by 0.4. A site then also starts from the whole cell's other minima, which lowered about one in eight, by a median of 0.3 eV and up to 1.2. Others may be missed by as much. In cells eight times as large, 20 forms with two electrons trapped beside one H were relaxed again too. Five of the nine whose filled level lay over r²SCAN's conduction edge or within 0.3 eV of it gave them to the band, but none of 11 deeper ones. With their electrons kept, their levels moved by 0.05 eV (root mean square; 3% of r²SCAN's gap). With the hydroxyl, 13 r²SCAN levels differed in VASP by 0.02 eV (2% of the gap), and 11 lay on average 0.57 eV over the RPA's, HSE06's 0.36 over, DD-PBE0's 0.04 under and HISS's 0.06 over (19, 12, 1 and 2% of G₀W₀'s gap). The correction for images puts its whole charge at the H, which by a model of two point charges lowers its level by about 0.02 eV.", "lab_check": "Nothing that this method gives for defects in this film has been checked against measurements. Against six measured amorphous oxides with Sn or Mg, HSE06's gaps were on average 31% too narrow, and HISS's and DD-PBE0's 12 and 15% off (root mean squares). What follows is of the same method in oxides of In, Ga and Zn alone. We found no measured thermodynamic level or formation energy of this defect in an amorphous film, so those and their trends with composition are unchecked. r²SCAN and HSE06 make H a shallow donor in crystalline ZnO, In₂O₃ and β-Ga₂O₃, as H or muonium is observed to be, while DD-PBE0 and HISS put its (+1/−1) level 0.3 eV under β-Ga₂O₃'s conduction edge. In dense amorphous InGaZnO₄ each method makes the lowest H⁺ stabler than the lowest H⁻ up to the conduction edge, in all eight cells, and in HSE06 no neutral atom was stable at any of 58 sites, as measured carriers and muons imply. A hydroxyl beside two trapped electrons, which was searched after that check, is stabler than the cell's lowest H⁺ at the edge in one of them in DD-PBE0 and HISS, and in none in r²SCAN or HSE06. With no bar set, H⁻'s filled level there (at the 50 or so sites where it stood out from the valence band) was on average 27% shallower in HSE06 than a measured state that grows with H but may be OH's, and 3 to 6% deeper in HISS and DD-PBE0. Five of hydrogen's harmonic wavenumbers in crystalline ZnO and In₂O₃ were 5.3% from measured ones in r²SCAN (root mean square, with the stretches' anharmonicity taken out), which just misses our bar of 5%. HSE06's gap of amorphous InGaZnO₄ is 21% under measured ones, and DD-PBE0's and HISS's are 8 to 9% over.", "cell": {"atoms": "In22 Ga22 Mg22 O88", "side_Å": 12.42, "film's_density_g/cm³": 5.2}, "site": "cell 6, site 140, an O that was chosen at random, apart from its cell's others", "cell's_gap_eV": {"r²SCAN": 1.78, "HSE06": 2.81, "DD-PBE0": 3.99, "HISS": 3.75, "HSE06, relaxed": 2.9}, "calculated_static_permittivity_in_the_correction": 12.0, "charges": [{"charge": "+1", "starting_structures": "55, of which 14 went to another place or bonding", "hydrogen_is": "a hydroxyl", "hydrogen": [{"nearest_O_Å": 0.997, "next_O_Å": 1.67, "between_those_O_Å": 2.66, "nearest_O's_metals": "Mg at 2.08 Å (5 O), Mg at 2.09 Å (4 O), In at 2.10 Å (6 O)", "Bader_charge_e": 0.61}], "from_the_chosen_site_Å": 4.22, "film's_change": {"furthest_move": "Mg by 0.40 Å", "bonds_broken": "1 Mg–O"}, "atoms_within_3.5_Å_xyz": "H 0.00 0.00 0.00; O 0.06 0.96 -0.27; O 0.03 -1.51 0.71; Ga 0.07 -0.59 2.31; Mg 2.12 1.18 -0.03; In -1.41 1.00 -1.77; O 1.59 0.43 1.87; Mg -1.00 1.96 1.22; O -2.30 -0.90 -1.09; Ga 1.72 -2.11 0.28; O -1.44 0.41 2.31; O 2.82 -0.75 -0.42; Mg -1.15 -2.93 0.09; O -2.24 2.68 -0.13", "H's_wavenumbers_cm⁻¹": [3088, 1203, 1051], "formation_energy_eV": {"r²SCAN": -0.82, "HSE06": -0.64, "DD-PBE0": -0.16, "HISS": -0.31, "HSE06, relaxed": -0.59}, "of_which_the_images'_correction_in_r²SCAN_eV": 0.14, "to_add_for_a_free_energy_eV": {"for its H, against 0.05 bar of H₂": {"100 °C": 0.45, "250 °C": 0.58}}}, {"charge": "0", "searched_without": "any start from the hydroxyl beside trapped electrons, which with one electron may be a form too, and the lowest", "starting_structures": "2, of which 1 trapped their charge elsewhere in the film and 1 gave electrons to the conduction band", "no_form": "r²SCAN found none here, and the hybrids weren't tried."}, {"charge": "−1", "searched_as": "H⁻ on metal", "starting_structures": "45, of which 8 went to another place or bonding and 2 gave electrons to the conduction band", "hydrogen_is": "H on metal", "hydrogen": [{"nearest_O_Å": 2.401, "its_metals": "In at 1.74 Å (4 O), Mg at 2.07 Å (5 O)", "Bader_charge_e": -0.46}], "from_the_chosen_site_Å": 2.78, "film's_change": {"furthest_move": "O by 1.00 Å", "move_over_0.5_Å": "5 O, 1 Mg and 1 In", "bonds_broken": "4 In–O and 1 Mg–O", "bonds_made": "3 In–O and 1 Mg–O"}, "atoms_within_3.5_Å_xyz": "H 0.00 0.00 0.00; In 0.04 -1.74 0.03; Mg -0.77 1.91 0.18; O 1.35 1.75 -0.94; O 0.50 1.90 1.74; O -0.67 -1.58 -2.18; O 0.68 -1.80 2.18; O -1.85 -2.33 0.65; O -2.05 1.85 -1.33; In 2.83 0.30 -1.19; O -2.50 1.33 1.35; O 3.16 -0.50 0.66; Mg 2.35 0.76 2.17; In -3.08 -0.88 1.35", "H's_wavenumbers_cm⁻¹": [1842, 578, 449], "highest_filled_Kohn–Sham_level_with_over_8%_on_H,_where_near_or_over_the_valence_edge_eV": {"r²SCAN": -1.96, "HSE06": -2.86, "DD-PBE0": -4.0, "HISS": -3.66, "HSE06, relaxed": -2.9}, "formation_energy_eV": {"r²SCAN": 0.45, "HSE06": 0.26, "DD-PBE0": -0.27, "HISS": -0.19, "HSE06, relaxed": 0.22}, "of_which_the_images'_correction_in_r²SCAN_eV": 0.09, "a_lower_form_one_hop_away": {"hop": "from H on metal to a hydroxyl", "barrier_in_r²SCAN_eV": 0.59, "formation_energy_eV": {"r²SCAN": 0.28, "HSE06": 0.03, "DD-PBE0": -0.48, "HISS": -0.3, "HSE06, relaxed": -0.06}}}, {"charge": "−1", "searched_as": "a hydroxyl beside two trapped electrons", "starting_structures": "95, of which 16 went to another place or bonding, 18 gave electrons to the conduction band and 9 trapped their charge elsewhere in the film", "hydrogen_is": "a hydroxyl", "hydrogen": [{"nearest_O_Å": 0.969, "next_O_Å": 2.4, "between_those_O_Å": 2.98, "nearest_O's_metals": "Mg at 2.04 Å (5 O), In at 2.17 Å (6 O)", "Bader_charge_e": 0.53}], "trapped_electrons": {"of_the_highest_filled_level": "In with 3 O has 21% (and gains 0.76 e), In with 3 O has 14% (and gains 0.42 e)", "closest_of_those_metals": "In–In at 2.68 Å, against 3.47 in the perfect film"}, "from_the_chosen_site_Å": 2.96, "film's_change": {"furthest_move": "O by 1.25 Å", "move_over_0.5_Å": "6 O and 3 In", "bonds_broken": "6 In–O and 3 Mg–O", "bonds_made": "3 In–O and 1 Mg–O"}, "atoms_within_3.5_Å_xyz": "H 0.00 0.00 0.00; O -0.47 0.81 -0.24; O 0.34 -1.65 -1.71; In -0.30 0.46 -2.37; Mg 0.00 2.14 1.24; In 1.28 -2.07 1.08; O 2.51 1.47 -0.06; O -1.49 1.14 2.32; O -0.64 -2.55 1.65; In -1.95 -1.10 2.29; In 3.18 -0.47 0.06; O -2.07 -0.61 -2.53; O 1.71 0.78 -2.83; O 1.50 1.66 2.64", "H's_wavenumbers_cm⁻¹": [3651, 907, 489], "trapped_electrons'_Kohn–Sham_level_eV": {"r²SCAN": -1.04, "HSE06": -1.68, "DD-PBE0": -2.73, "HISS": -2.25}, "formation_energy_eV": {"r²SCAN": -0.34, "HSE06": -0.73, "DD-PBE0": -1.27, "HISS": -1.18}, "of_which_the_images'_correction_in_r²SCAN_eV": 0.06, "relaxed_at_+1,_in_r²SCAN_at_the_lower_cutoff": {"over_the_form_given_at_+1_eV": 0.26, "film's_furthest_atom_from_its_first_place_Å": 1.21}}], "level_(+1/−1)_from_the_conduction_edge_eV": {"r²SCAN": 0.24, "HSE06": -0.05, "DD-PBE0": -0.56, "HISS": -0.44}, "that_level_with_each_form_at_−1_eV": {"searched as H⁻ on metal": {"r²SCAN": 0.64, "HSE06": 0.45, "DD-PBE0": -0.06, "HISS": 0.06, "HSE06, relaxed": 0.41}, "searched as a hydroxyl beside two trapped electrons": {"r²SCAN": 0.24, "HSE06": -0.05, "DD-PBE0": -0.56, "HISS": -0.44}}, "that_level_with_the_lower_forms_one_hop_away_eV": {"r²SCAN": 0.24, "HSE06": -0.05, "DD-PBE0": -0.56, "HISS": -0.44}, "stable_charge_at_the_conduction_edge,_before_any_hop": {"r²SCAN": "+1", "HSE06": "−1", "DD-PBE0": "−1", "HISS": "−1"}, "those_methods_agree_on_it": false, "notes": ["At charge +1, it settled outside the places or the bonding that were searched, and the values are for where it went.", "In the second form at −1, relaxing in HSE06 led to another structure, with a move of 0.6 Å, so that has no value.", "In the second form at −1, the film doesn't go back once the defect is undone, but in r²SCAN stays 0.41 eV over where it began."], "note_on_the_runs": "A run of rough relaxations has up to four, with the time of all and the steps of the longest.", "run_times": ["rough r²SCAN relaxations of a search, in our DFT code, 58 runs (154 to 155 atoms): 64 to 2,350 s each on 4 vCPUs (AMD EPYC, Intel Xeon).", "relaxations with a learned potential, and not DFT, 2 runs (155 atoms): 6 to 8 s each on one shared H100.", "r²SCAN relaxation and single point, in our DFT code, 5 runs (154 to 155 atoms): 156 to 491 s each on 8 vCPUs (AMD EPYC, Intel Xeon).", "single points in HSE06, DD-PBE0, HISS, with the search for lower states, in our DFT code, 4 runs (154 to 155 atoms): 35 to 53 s each on one H100.", "HSE06 relaxation and single point, in our DFT code, 4 runs (154 to 155 atoms): 20 to 26 s each on one H100.", "r²SCAN force constants by finite differences, in our DFT code, 3 runs (155 atoms): 163 to 815 s each on 8 vCPUs (AMD EPYC, Intel Xeon).", "the molecule H₂ in each method, in our DFT code (2 atoms): 104 s on 8 vCPUs (AMD EPYC).", "single points in r²SCAN, HSE06, DD-PBE0, HISS, with the search for lower states, in our DFT code (154 atoms): 106 s on one H100.", "single points in HSE06, with the search for lower states, in our DFT code (154 atoms): 34 s on one H100."]}